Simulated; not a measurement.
{"formula": "HfZrCSe", "space_group": "P6_3mc", "property": "Bader charges", "method": {"name": "r²SCAN, with Bader's analysis of the density", "program": "our DFT code", "known_error": "In our tests on over 100 crystals, our DFT code's and VASP's mean charges of an element differed by 0.01 e in the median, and by about 0.3 e at most, in perchlorates, where our DFT code's match a calculation with all the electrons."}, "notes": ["A Bader charge is not an oxidation state: in a salt it's usually smaller, and in an alloy it also counts how the atoms share the space.", "Our own script averages the atoms' charges, and gives any maximum of the density on a bond between two like atoms of a non-metal or metalloid to those atoms.", "Electrons between the atoms, as in an electride, count as an atom's unless the density has a maximum there.", "The values leave out spin–orbit coupling."], "structure": {"cell": {"a": 3.459, "c": 12.493}, "sites": [["Hf", "2b", "1/3", "2/3", 0], ["Zr", "2b", "1/3", "2/3", 0.3099], ["C", "2a", 0, 0, 0.4089], ["Se", "2b", "1/3", "2/3", 0.653]], "relaxed_in": "r²SCAN", "starting_structure": "a calculated one from the Open Quantum Materials Database"}, "values": {"mean_charges_e": {"Hf": 1.84, "Zr": 1.73, "C": -2.26, "Se": -1.31}, "mean_basin_volumes_Å3": {"Hf": 12.7, "Zr": 13.2, "C": 15.1, "Se": 23.8}}, "ground_state": {"method": "r²SCAN", "program": "our DFT code", "energy_above_hull_meV_per_atom": 0, "magnetic_order": "none"}, "run_times": {"this_property": ["Our DFT code, r²SCAN single point with Bader charges (8 atoms, 784 k-points): 30 s on 4 vCPUs (AMD EPYC)."]}}